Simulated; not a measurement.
{"formula": "Ca6N2Te3", "space_group": "I4/mmm", "property": "relaxed structure and formation energy", "method": {"name": "r²SCAN+rVV10", "program": "dft"}, "notes": ["A learned potential took the relaxation's first steps, and DFT finished it. No distortion of lower symmetry was looked for, except any that an order of spins or orbitals brings, so the crystal may be unstable against one.", "The values with spin–orbit coupling rest on a further run, with no atom moved. All the others leave it out.", "The hull is built from a list of measured and predicted phases of these elements, in the same method. Most of those were relaxed by a learned potential and then loosely by DFT, which in a few left the potential's cell as it was.", "A label such as Ca1 counts that element's sites, in the structure's order.", "The formation energy is relative to fcc Ca, N₂ molecules and trigonal Te.", "The gap in r²SCAN+rVV10 is typically 20 to 30% too narrow, by our tests."], "values": {"formation_energy_eV_per_atom": -1.523, "energy_above_hull_meV_per_atom": 58, "cohesive_energy_eV_per_atom": 4.29, "band_gap_eV": 1.41, "gap_is_direct": true, "least_direct_gap_eV": 1.41, "density_g_per_cm3": 3.85, "volume_Å3_per_atom": 25.57, "magnetic_order": "none", "formation_energy_with_spin_orbit_eV_per_atom": -1.518, "band_gap_with_spin_orbit_eV": 1.34, "least_direct_gap_with_spin_orbit_eV": 1.34, "dimensions_of_bonding": 3, "is_polar": false, "nearest_neighbours_Å": {"Ca–N": 2.21, "Ca–Te": 3.21}, "neighbours": {"Ca1": "1 N at 2.21 Å and 5 Te (1 at 3.24 and 4 at 3.34 Å) [CaNTe₅ octahedron, uneven bonds, angles 86 to 94°]", "Ca2": "2 N at 2.40 Å (160° apart), 4 Te (2 at 3.21 and 2 at 3.37 Å) and 4 Ca at 3.34 Å [CaN₂Te₄ octahedron, angles 83 to 97°]", "N": "5 Ca (1 at 2.21 and 4 at 2.40 Å)", "Te1": "8 Ca at 3.21 Å", "Te2": "9 Ca (1 at 3.24, 4 at 3.34 and 4 at 3.37 Å)"}, "lowest_mixture_of_other_formulas": [{"formula": "CaTe", "space_group": "Fm-3m", "share_of_atoms": 0.545, "formation_energy_eV_per_atom": -1.927, "structure_is_from": "the Materials Project"}, {"formula": "Ca3N2", "space_group": "Ia-3", "share_of_atoms": 0.455, "formation_energy_eV_per_atom": -0.999, "structure_is_from": "the Materials Project"}], "energy_above_that_mixture_meV_per_atom": -19}, "structure": {"cell": {"a": 4.718, "c": 25.267}, "sites": [["Ca", "4e", 0, 0, 0.3098], ["Ca", "8g", 0, 0.5, 0.086], ["N", "4e", 0, 0, 0.3971], ["Te", "2a", 0, 0, 0], ["Te", "4e", 0, 0, 0.1815]], "relaxed_in": "r²SCAN+rVV10", "before_relaxation": {"source": "a calculated one from the Alexandria database", "space_group": "I4/mmm", "cell": {"a": 4.763, "c": 25.531}, "sites": [["Ca", "4e", 0, 0, 0.3101], ["Ca", "8g", 0, 0.5, 0.0862], ["N", "4e", 0, 0, 0.3971], ["Te", "2a", 0, 0, 0], ["Te", "4e", 0, 0, 0.1815]]}}, "notes_on_the_results": {"notes": ["Through its 1 N and 5 Te, Ca1 shares faces with 4 Ca, edges with 8 Ca, and corners with 16 Ca (Ca–Te–Ca 123 to 172°). Through its 2 N and 4 Te, Ca2 shares faces with 6 Ca, edges with 3 Ca, and corners with 14 Ca (Ca–N/Te–Ca 117 to 180°).", "The crystal lies 58 meV per atom above another structure of this formula, one from the Materials Project in space group R-3c. That structure has a formation energy of −1.581 eV per atom and 24.6 Å³ per atom, and is listed with 22 atoms in its primitive cell. On its own mesh of k-points, that structure's gap is 2.4 eV in r²SCAN+rVV10.", "No moments survive from a start with parallel spins.", "The band gap is direct, at Γ."], "on_the_method": {"known_error": "On compounds with a large volume per atom in our tests, it missed measured formation enthalpies by 0.06 eV per atom and volumes by 1.7% on average. Its competing phases and elements may have used any of our builds. Put on one zero, their energies agreed within 0.13 meV per atom in nine of ten, but about one magnetic run in fifty ended in another state."}}, "run_times": {"relaxation_and_ground_state": ["The learned potential PET-MAD, first guess at the structure, which DFT may not use (11 atoms): 12 s on 4 vCPUs (AMD EPYC).", "r²SCAN+rVV10 single point, 3 runs (11 atoms): from 7 s (25 k-points) to 13 s (49 k-points, spin-polarised) on 4 vCPUs (AMD EPYC), summing to 32 s.", "r²SCAN+rVV10 relaxation (11 atoms, 49 k-points, 6 steps): 18 s on 4 vCPUs (AMD EPYC).", "r²SCAN+rVV10 single point with band energies (11 atoms, 49 k-points, bands at 49 k-points): 9 s on 16 vCPUs (AMD EPYC).", "r²SCAN+rVV10 single point with band energies (11 atoms, 49 k-points, bands at 7 k-points): 7 s on 4 vCPUs (AMD EPYC).", "r²SCAN+rVV10+SOC single point with band energies (11 atoms, 25 k-points, bands at 7 k-points): 8 s on 16 vCPUs (AMD EPYC).", "Together these used 9.1 vCPU-minutes."]}}